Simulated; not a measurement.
{"material": "AlN with Sc on 41.7% of the cation sites, as a (0001) film at 0% biaxial strain", "wanted": "its permittivity, stiffness and piezoelectric constants", "series": ["AlN with n Sc on cation sites, in a cell of 48 formula units, as a film at 0% strain: the number n changes", "AlN with 20 Sc on cation sites, in a cell of 48 formula units, as a film: the strain changes"], "method": "Plane-wave PAW DFT in our DFT code, at 0 K, in a neutral periodic cell of 48 formula units, Al28Sc20N48, with a smooth cutoff centred at 570 eV (510 in HSE06). Structures were searched with the learned potential PET-MAD, and relaxed on the forces of r²SCAN+rVV10. The cations are in one fixed quasi-random arrangement. The film is a bulk cell with no surfaces, whose plane is held at this strain from the same composition's stress-free wurtzite phase (positive is tensile). Its height is free. Values in r²SCAN, PBEsol and LDA are each relaxed again in that functional, on its own lattice. Gaps are between the last filled and the first empty level on four k-points that include Γ, after a search for lower electronic states, and HSE06's are on the r²SCAN+rVV10 structures. Optical permittivities and Born charges are by perturbation theory, on k-points that our DFT code refines. The ions' harmonic response, the stiffness and the Berry phases are by finite differences on the k-point (¼, ¼, ¼).", "definitions": "Permittivities are relative and at fixed strain, stiffnesses are at fixed field, and piezoelectric constants are the proper ones. All are those of one domain, with no part from moving walls, hopping defects or a change of phase. Axis 3 is c, from a cation to the anion that it bonds along c, and the tensors are averaged about it. d33f = e33/C33 and e31f = e31 − e33·C13/C33 are a clamped film's, kt² = e33²/(e33² + ε₀·ε33·C33), and the sound speed is the longitudinal one at open circuit. Stiffnesses are the slopes of the stress in the strained state, and C13 is that of σ3. The effective polar frequency is that at which one vibration with all the Born charges' strength would give the ions' part of the permittivity. The shifts are means along axis 3, for a field or a strain along it, and linearity is tested only there. Coordinations are Hoppe's effective ones.", "known_errors": ["Mean errors of r²SCAN+rVV10 against measurements at room temperature, with marks that were set beforehand: undoped wurtzites' stiffness, 5% on 15 values (mark 10%); undoped wurtzites' piezoelectric constants, 17% on 6 values (mark 20%); undoped wurtzites' static permittivity, 8% on 5 values (mark 15%); AlScN's stiffness, 5% on 14 values (mark 10%) and 8% on 6 changes with doping (mark 50%); AlScN's piezoelectric constants e, 10% on 11 values (mark 20%) and 22% on 2 changes with doping (mark 50%); AlScN's piezoelectric constants d, 13% on 7 values (mark 30%); d33 in wurtzite alloys other than AlScN, 57% on 4 values (mark 30%), which misses; their gain in d33, 37% on 6 changes with doping (mark 50%); AlN alloys' coupling, 36% on 7 values (mark 30%) and 65% on 2 changes with doping (mark 50%), which misses; AlN alloys' sound speed, 6% on 5 values (mark 7%) and 20% on 3 changes with doping (mark 50%); AlN alloys' static permittivity, 19% on 8 values (mark 20%); wurtzites' optical permittivity, 12% on 11 values (mark 10%) and 37% on 5 changes with doping (mark 50%), which misses.", "For AlN and its alloys alone, the sizes were off by these amounts: static permittivity −35 to +15% (9 values); constants e −13 to +24% (14 values); constants d −22 to +28% (9 values); coupling −4 to +94% (7 values); stiffness −16 to +14% (19 values); optical permittivity −6 to −3% (3 values).", "Most alloys' measured values are films' or resonators', and laboratories differ by up to about half, so that error may not all be the method's. Strained films, GaN's piezoelectric constants and hosts other than AlN, GaN and ZnO weren't checked against measurements.", "Against denser k-meshes, in three alloys, the semilocal permittivities, stiffnesses and e33 moved by 0.2% at most, and the shears' e by under 2%.", "In 8 polar cells VASP, along our DFT code's patterns of shifts, differed on average by 12.6% in the ions' part of ε33, 1.2% in e33 and 0.3% in C33.", "In 12 nitride alloys, the standard deviation between two or three quasi-random arrangements was 0 to 8% in e33, 1 to 12% in d33f and 0 to 5% in ε33."], "doubts": ["Some of these results are doubtful; see the notes after them."], "phases": {"wurtzite": {"static_permittivity_33": {"r²SCAN+rVV10": 14.07, "r²SCAN": 13.87, "PBEsol": 15.43, "LDA": 15.75}, "static_permittivity_11": {"r²SCAN+rVV10": 9.77, "r²SCAN": 9.81, "PBEsol": 10.35, "LDA": 10.18}, "optical_permittivity_33": {"r²SCAN+rVV10": 5.41, "r²SCAN": 5.38, "PBEsol": 5.96, "LDA": 5.94}, "optical_permittivity_11": {"r²SCAN+rVV10": 5.14, "r²SCAN": 5.12, "PBEsol": 5.6, "LDA": 5.58}, "e33_C_per_m2": {"r²SCAN+rVV10": 2.88, "r²SCAN": 2.7, "PBEsol": 3.17, "LDA": 3.53}, "e31_C_per_m2": {"r²SCAN+rVV10": -0.79, "r²SCAN": -0.74, "PBEsol": -0.83, "LDA": -0.91}, "e15_C_per_m2": {"r²SCAN+rVV10": -0.21, "r²SCAN": -0.2, "PBEsol": -0.2, "LDA": -0.2}, "d33f_pm_per_V": {"r²SCAN+rVV10": 17.14, "r²SCAN": 15.36, "PBEsol": 22.4, "LDA": 26.02}, "e31f_C_per_m2": {"r²SCAN+rVV10": -3.18, "r²SCAN": -2.83, "PBEsol": -3.91, "LDA": -4.74}, "thickness_coupling_kt2_percent": {"r²SCAN+rVV10": 28.4, "r²SCAN": 25.2, "PBEsol": 34.2, "LDA": 39.7}, "C33_GPa": {"r²SCAN+rVV10": 168, "r²SCAN": 176, "PBEsol": 142, "LDA": 136}, "C11_GPa": {"r²SCAN+rVV10": 298, "r²SCAN": 297, "PBEsol": 284, "LDA": 299}, "C12_GPa": {"r²SCAN+rVV10": 153, "r²SCAN": 148, "PBEsol": 153, "LDA": 166}, "C13_GPa": {"r²SCAN+rVV10": 139, "r²SCAN": 136, "PBEsol": 138, "LDA": 147}, "C44_GPa": {"r²SCAN+rVV10": 103, "r²SCAN": 101, "PBEsol": 100, "LDA": 108}, "sound_speed_along_c_km_per_s": {"r²SCAN+rVV10": 8.29, "r²SCAN": 8.32, "PBEsol": 7.93, "LDA": 7.99}, "gap_eV": {"r²SCAN+rVV10": 3.56, "r²SCAN": 3.64, "PBEsol": 3.01, "LDA": 2.82, "HSE06": 4.43}, "lattice_constants_A": {"r²SCAN+rVV10": [3.308, 4.977], "r²SCAN": [3.307, 5.008], "PBEsol": [3.318, 4.929], "LDA": [3.302, 4.841]}, "what_explains_them_in_r²SCAN+rVV10": {"c_over_a": 1.504, "mean_u": 0.4005, "least_and_most_buckling_of_a_column_A": [0.32, 0.61], "volume_per_cation_site_A3": 23.58, "density_g_per_cm3": 3.414, "by_element": {"Al": {"coordination": 4.0, "bond_A": 1.912, "bader_charge_e": 2.49, "born_charge_11_33_e": [2.67, 2.81], "shift_against_N_pm_per_MV_per_cm": 0.29, "shift_against_N_pm_per_percent_of_strain": 1.14}, "Sc": {"coordination": 4.0, "bond_A": 2.076, "bader_charge_e": 1.88, "born_charge_11_33_e": [3.01, 3.23], "shift_against_N_pm_per_MV_per_cm": 0.47, "shift_against_N_pm_per_percent_of_strain": 2.35}, "N": {"coordination": 3.8, "bond_A": 1.963, "bader_charge_e": -2.24, "born_charge_11_33_e": [-2.81, -2.98]}}, "mean_stress_in_the_plane_GPa": 0.0, "effective_polar_frequency_11_33_per_cm": [603, 467], "ions'_part_of_the_permittivity_33": {"linear": 8.66, "between fields of ±1 MV/cm": 8.64}, "with_the_ions_clamped": {"e33_C_per_m2": -0.5, "C33_GPa": 338}, "ions'_part_of_e33_C_per_m2": {"linear": 3.38, "between strains of ±0.5%": 3.38}}}}, "changes": {"from": "AlN with Sc on 41.7% of the cation sites, stress-free", "the wurtzite phase's static permittivity along c": {"r²SCAN+rVV10": 0.0, "r²SCAN": 0.01, "PBEsol": 0.01, "LDA": 0.01, "methods_agree_on_the_sign": "too close to tell"}, "the wurtzite phase's e33, in C/m²": {"r²SCAN+rVV10": 0.0, "r²SCAN": 0.01, "PBEsol": 0.0, "LDA": 0.01, "methods_agree_on_the_sign": "too close to tell"}, "the wurtzite phase's d33 with its plane clamped, in pm/V": {"r²SCAN+rVV10": -0.01, "r²SCAN": 0.08, "PBEsol": 0.02, "LDA": 0.09, "methods_agree_on_the_sign": "too close to tell"}, "the wurtzite phase's thickness coupling kt², in %": {"r²SCAN+rVV10": 0.0, "r²SCAN": 0.1, "PBEsol": 0.0, "LDA": 0.1, "methods_agree_on_the_sign": "too close to tell"}, "the wurtzite phase's C33, in GPa": {"r²SCAN+rVV10": 0, "r²SCAN": 0, "PBEsol": 0, "LDA": 0, "methods_agree_on_the_sign": "too close to tell"}}, "r²SCAN+rVV10_structure_of_the_wurtzite_phase": {"cell_A": [[9.924, 0.0, 0.0], [0.0, 11.459, 0.0], [0.0, 0.0, 9.953]], "fractional_positions": {"Al": "0.9984 0.0047 0.9989; 0.1651 0.2421 0.9985; 0.9931 0.0056 0.5071; 0.1522 0.2526 0.5073; 0.9948 0.1677 0.7551; 0.1575 0.4113 0.7541; 0.9945 0.6700 0.2603; 0.1577 0.9216 0.2566; 0.9911 0.4957 0.5118; 0.9950 0.6682 0.7460; 0.1598 0.9210 0.7509; 0.3335 0.1711 0.2620; 0.5039 0.4100 0.2632; 0.5112 0.2477 0.5055; 0.5029 0.7511 0.0026; 0.5097 0.9215 0.2558; 0.5051 0.9130 0.7507; 0.8343 0.2507 0.9951; 0.6762 0.0015 0.5093; 0.8346 0.2496 0.5123; 0.6753 0.1643 0.7512; 0.8317 0.4153 0.7521; 0.6630 0.4959 0.9993; 0.8377 0.9129 0.2581; 0.6799 0.4998 0.5071; 0.8325 0.7476 0.5069; 0.6731 0.6674 0.7572; 0.8401 0.9187 0.7465", "Sc": "0.0011 0.1606 0.2459; 0.1599 0.4119 0.2433; 0.9942 0.4980 0.9851; 0.1583 0.7585 0.0008; 0.1537 0.7559 0.4929; 0.3332 0.9995 0.0019; 0.5004 0.2517 0.9951; 0.3345 0.0020 0.4847; 0.3288 0.1643 0.7338; 0.5078 0.4176 0.7337; 0.3364 0.4962 0.9977; 0.3337 0.6716 0.2458; 0.3275 0.4919 0.4912; 0.5143 0.7525 0.4975; 0.3312 0.6723 0.7457; 0.6742 0.9970 0.9893; 0.6692 0.1630 0.2513; 0.8313 0.4181 0.2500; 0.8354 0.7543 0.9927; 0.6707 0.6648 0.2396", "N": "0.9964 0.9879 0.1898; 0.1782 0.2377 0.1894; 0.9931 0.1668 0.4564; 0.1428 0.4100 0.4517; 0.9991 0.0058 0.6964; 0.1465 0.2542 0.6962; 0.9982 0.1676 0.9494; 0.1648 0.4003 0.9482; 0.9968 0.5171 0.1928; 0.1528 0.7591 0.2186; 0.9836 0.6556 0.4534; 0.1474 0.9314 0.4435; 0.9967 0.4997 0.7078; 0.1500 0.7594 0.7050; 0.9996 0.6673 0.9325; 0.1551 0.9300 0.9411; 0.3356 0.0023 0.2238; 0.4907 0.2511 0.2094; 0.3307 0.1866 0.4601; 0.5206 0.4107 0.4605; 0.3343 0.9823 0.6991; 0.5160 0.2396 0.6966; 0.3242 0.1690 0.9406; 0.5094 0.4213 0.9386; 0.3442 0.4914 0.2192; 0.5030 0.7660 0.1971; 0.3337 0.6702 0.4594; 0.5212 0.9270 0.4448; 0.3165 0.4934 0.7047; 0.5182 0.7520 0.7041; 0.3393 0.6742 0.9637; 0.5021 0.9054 0.9401; 0.6752 0.9880 0.1996; 0.8357 0.2506 0.1843; 0.6749 0.1645 0.4613; 0.8340 0.4106 0.4618; 0.6720 0.9988 0.7037; 0.8341 0.2503 0.7033; 0.6782 0.1705 0.9430; 0.8175 0.4099 0.9436; 0.6517 0.4894 0.1897; 0.8458 0.7566 0.2018; 0.6834 0.6570 0.4478; 0.8358 0.9151 0.4540; 0.6853 0.5105 0.6963; 0.8327 0.7529 0.7017; 0.6580 0.6592 0.9535; 0.8506 0.9239 0.9332"}}, "notes_on_the_results": {"doubts": ["The methods disagree widely on the wurtzite phase's d33 with its plane clamped, in pm/V: from 15.36 to 26.02."]}, "run_times": ["one phase's search with PET-MAD, and its r²SCAN+rVV10 relaxations in our DFT code (96 atoms): 173 s on 4 vCPUs (AMD EPYC).", "one phase's search with PET-MAD, and its r²SCAN+rVV10 relaxations in our DFT code (96 atoms): 137 s on 8 vCPUs (AMD EPYC).", "one phase's r²SCAN+rVV10 relaxations in our DFT code as a clamped film, with starts and steps from PET-MAD (96 atoms): 218 s on 4 vCPUs (AMD EPYC).", "r²SCAN+rVV10 relaxations and responses to fields and strains, for 1 phase, in our DFT code (96 atoms): 1,000 s on 8 vCPUs (AMD EPYC).", "the phases relaxed again in r²SCAN, in our DFT code, with steps from PET-MAD (96 atoms): 88 s on 4 vCPUs (AMD EPYC).", "r²SCAN relaxations and responses to fields and strains, for 1 phase, in our DFT code (96 atoms): 689 s on 8 vCPUs (AMD EPYC).", "the phases relaxed again in PBEsol, in our DFT code, with steps from PET-MAD (96 atoms): 82 s on 4 vCPUs (AMD EPYC).", "PBEsol relaxations and responses to fields and strains, for 1 phase, in our DFT code (96 atoms): 503 s on 8 vCPUs (AMD EPYC).", "the phases relaxed again in LDA, in our DFT code, with steps from PET-MAD (96 atoms): 97 s on 4 vCPUs (AMD EPYC).", "LDA relaxations and responses to fields and strains, for 1 phase, in our DFT code (96 atoms): 392 s on 8 vCPUs (AMD EPYC).", "HSE06 single points in our DFT code, with a search for lower electronic states (96 atoms): 11 s on one H200."]}